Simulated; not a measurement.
{"formula": "Ca3Cr2Si3O12", "space_group": "Ia-3d", "property": "relaxed structure and ground state", "method": {"name": "PBE", "program": "dft", "in_general": "The crystal is relaxed with density functional theory in a plane-wave PAW code, using PBE, a GGA functional, with spin. DFT starts from a learned potential's guess (PET-MAD or PET-OMat) where that lies near the starting structure, and from the starting structure too where the guess goes far. A few collinear magnetic orders are tried wherever a moment survives, and the relaxation keeps the starting symmetry unless such an order lowers it. All this is at 0 K, for perfectly ordered crystals, without zero-point energy, spin–orbit coupling, a Hubbard U or long-range dispersion forces."}, "values": {"volume_Å3_per_atom": 11.1, "density_g_per_cm3": 3.74, "formation_energy_eV_per_atom": -2.748, "band_gap_eV": 2.28, "least_direct_gap_eV": 2.28, "magnetic_order": "antiferromagnetic", "net_spin_moment_μB_per_formula_unit": 0.0, "largest_atomic_spin_moment_μB": 2.4}, "structure": {"cell": {"a": 12.112}, "sites": [["Ca", "24c", 0.125, 0, 0.25], ["Cr", "16a", 0, 0, 0], ["Si", "24d", 0.375, 0, 0.25], ["O", "96h", 0.0388, 0.0473, 0.6544]], "relaxed_in": "PBE", "starting_structure": "a measured one from the Crystallography Open Database", "before_relaxation": {"space_group": "Ia-3d", "cell": {"a": 11.997}, "sites": [["Ca", "24c", 0.125, 0, 0.25], ["Cr", "16a", 0, 0, 0], ["Si", "24d", 0.375, 0, 0.25], ["O", "96h", 0.0392, 0.0477, 0.6543]]}}, "measured": ["Measured at an unlisted temperature: a = 11.997 Å (Andrut and Wildner, Physics and Chemistry of Minerals, 2002; COD 9007149). The relaxed volume is 2.9% larger. In the measured cell, the relaxed fractional coordinates put every atom within 0.01 Å of its measured place."], "notes_on_the_results": {"notes": ["Relaxed Ca₃Cr₂Si₃O₁₂: space group Ia-3d, 80 atoms in the primitive cell, 11.10 Å³ per atom, 3.74 g/cm³", "Neighbours: Ca has 8 O (4 at 2.37 and 4 at 2.53 Å). Cr has 6 O at 2.01 Å [CrO₆ octahedron]. Si has 4 O at 1.66 Å [SiO₄ tetrahedron, angles 102 to 113°]. O has 1 Si at 1.66 Å, 1 Cr at 2.01 Å (Si–O–Cr 134°) and 2 Ca at 2.37 and 2.53 Å. The shortest Ca–Si distance is 3.03 Å, Ca–Cr 3.39 Å, Cr–Si 3.39 Å, Ca–Ca 3.71 Å and Si–Si 3.71 Å.", "Formation energy: −2.748 eV per atom, from fcc Ca (space group Fm-3m), antiferromagnetic bcc Cr (space group Im-3m), Si (space group Fd-3m) and O₂ molecules.", "Magnetism: antiferromagnetic, with no net moment. Spins are opposed in all of the Cr–Cr pairs at 5.24 Å and in none at 6.06 Å. The spins form alternating (100) layers, 3.0 Å apart. The moments within atomic spheres, whose radii are about 0.4 of each atom's shortest bond and so grow with it, are Cr ±2.40 μB.", "This is the lowest state found from 16 collinear starts. On the structure relaxed from parallel spins, rougher runs with fewer k-points give the states these energies in meV per Cr, by the share of Cr–Cr pairs that are opposed: this order (all at 5.24 Å and none at 6.06 Å), −3.2; 3/4 at 5.24 Å and 1/4 at 6.06 Å, −1.5; half at 5.24 Å and 1/3 at 6.06 Å, −0.5; 5/8 at 5.24 Å and half at 6.06 Å, −0.4; parallel, 0. With the full k-points, and relaxed only where that promised a gain, this state lies 3.1 meV per Cr below parallel spins. Relaxing this order promised next to no gain, so its structure is the one to which the parallel start relaxed. The list leaves out further states, from 0.0 up.", "Band gap (PBE): 2.28 eV, direct, at H. The conduction bands are as low at a point near k = (0.6, 0, 0), to within 0.01 eV. Here k is in the reciprocal axes of the conventional cell."]}, "run_times": {"this_calculation": ["The learned potential PET-OMat, first guess at the structure, which DFT may not use (80 atoms): 15 s on 4 vCPUs (Intel Xeon).", "PBE single point, 16 runs (spin-polarised): from 11 s (80 atoms, 2×2×2 k-mesh, light settings) to 48 s (80 atoms, 4×4×4 k-mesh) on 16 vCPUs (AMD EPYC), summing to 6.0 min.", "PBE single point, 4 runs (80 atoms, 2×2×2 k-mesh, light settings): from 14 s to 45 s (spin-polarised) on 4 vCPUs (AMD EPYC), summing to 1.8 min.", "PBE relaxation (80 atoms, 3×3×3 k-mesh, spin-polarised, 6 steps): 52 s on 16 vCPUs (AMD EPYC).", "PBE single point with band energies, 2 runs (80 atoms, 4×4×4 k-mesh, spin-polarised): 33 s (bands at 8 k-points) and 41 s (bands at 12 k-points) on 16 vCPUs (AMD EPYC).", "Together these used 2.3 vCPU-hours."]}}